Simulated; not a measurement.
{"formula": "CsAgCdTe2", "space_group": "I-4m2", "property": "refractive index and optical absorption", "method": {"name": "r²SCAN+rVV10 by independent particles, moved to HSE06's gap, without excitons, local fields, phonons or spin–orbit coupling", "program": "dft", "known_error": "In our tests on 54 crystals with direct gaps over 1.2 eV, it missed the refractive index measured below the gap by 3% on average, while Abbe numbers were about a quarter too high, and absorption near the edge was often only half the measured."}, "notes": ["If p, d or f levels of Te form a band edge, spin–orbit coupling mixes them, which can shrink the spread between polarisations.", "The onsets share the error of HSE06's gap. In our tests on 80 compounds of Cu or Ag, HSE06 missed the measured gap by 0.35 eV on average, and was usually too narrow.", "The remaining notes are on the crystal's structure and ground state.", "r²SCAN+rVV10 puts Cu's and Ag's filled d levels too high, so such a compound's gap is typically 0.6 to 1.1 eV too narrow, and can close.", "With spin–orbit coupling a gap in r²SCAN+rVV10 is usually too narrow, so it needn't be nearer the real one than the gap without."], "caution": "Some of these results are doubtful; see the notes after them.", "values": {"refractive_index_at_long_wavelengths": 2.57, "electronic_permittivity": 6.63, "refractive_index_at_589_nm": 2.9, "refractive_index_at_589_nm_by_polarisation": {"across c": 2.87, "along c": 2.95}, "birefringence_at_long_wavelengths": 0.006, "birefringence_at_589_nm": 0.08, "abbe_number": null, "onset_of_direct_absorption_at_1_per_μm_eV": 1.97, "onset_above_band_gap_eV": 0.11, "onset_of_direct_absorption_at_10_per_μm_eV": 3.25, "direct_absorption_at_589_nm_per_μm": 1.9, "efficiency_of_an_ideal_solar_cell_0.5_μm_thick_by_direct_absorption_percent": 22.0}, "structure": {"cell": {"a": 4.586, "c": 15.754}, "sites": [["Cs", "2a", 0, 0, 0], ["Ag", "2c", 0, 0.5, 0.25], ["Cd", "2d", 0, 0.5, 0.75], ["Te", "4e", 0, 0, 0.3619]], "relaxed_in": "r²SCAN+rVV10", "starting_structure": "a guess, made by putting other elements into another crystal's structure, and relaxing or resizing it with learned potentials"}, "ground_state": {"method": "r²SCAN+rVV10", "program": "dft", "energy_above_hull_meV_per_atom": 0, "magnetic_order": "none"}, "notes_on_the_results": {"notes": ["Every transition is moved up by 0.40 eV, which makes the least direct gap 1.86 eV, as in HSE06. That is also its band gap.", "The transition across r²SCAN+rVV10's least direct gap, at Γ, is allowed: its Kane energy 2|p|²/m is 2.59 eV, as a mean over polarisations (3.9 across c and 0.00 along c). That is summed over the 2 transitions within about 0.03 eV of the lowest.", "Some polarisation reaches 1 per μm at 1.92 eV, and at 2.08 eV all of them do, a spread of 0.16 eV. By axis, it is first reached at 1.92 eV across c and 2.08 eV along c.", "Up to 9 eV, the mean ε₂, smoothed by 0.1 eV, has peaks of 10 at 4.1 eV and 10 at 5.0 eV.", "Light of 589 nm lies above the direct gap, so the index there is the real part of a complex one, which we haven't tested and which can change fast with the wavelength. The mean index rises by 0.1558 from 656 to 486 nm, for an Abbe number of 12.2, which doesn't count, since the crystal absorbs at or near those wavelengths.", "Sunlight (AM1.5G) offers 17.9 mA/cm² above the band gap of 1.86 eV, of which a film 500 nm thick on a mirror, with no reflection at its front, absorbs 15.3. With only the radiative loss of a perfect absorber with that gap, a film's efficiency would be 22.0%.", "Spin–orbit coupling, which is left out, narrows the least direct gap by 0.26 eV, and may move the onsets by as much. The absorption at 589 nm could then be much stronger."]}, "run_times": {"this_property": ["HSE06 single point with band energies (5 atoms, 147 k-points, bands at 2 k-points): 20 s on 16 vCPUs (AMD EPYC).", "r²SCAN+rVV10 single point with independent-particle optics (5 atoms, 100 k-points, 50-point k-mesh for the optics, 70 bands, k·p interpolation between the k-points): 21 s on 4 vCPUs (AMD EPYC).", "r²SCAN+rVV10 single point with independent-particle optics (5 atoms, 100 k-points, 1 k-point for the optics, 9 empty bands): 13 s on 4 vCPUs (AMD EPYC).", "Together these used 7.6 vCPU-minutes."]}}